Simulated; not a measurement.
{"formula": "RbOs2O6", "space_group": "Fd-3m", "property": "relaxed structure and ground state", "method": {"name": "BEEF-vdW", "program": "VASP 6.6.1", "in_general": "The crystal is relaxed with density functional theory in VASP, a plane-wave PAW code, using BEEF-vdW, a nonlocal van der Waals functional that was trained on molecules, solids and surfaces, with spin. DFT starts from a learned potential's guess (PET-MAD or PET-OMat) where that lies near the starting structure, and from the starting structure too where the guess goes far. A few collinear magnetic orders are tried wherever a moment survives, and the relaxation keeps the starting symmetry unless such an order lowers it. All this is at 0 K, for perfectly ordered crystals, without zero-point energy, spin–orbit coupling or a Hubbard U. VASP gives the energies, forces and stresses, and our own optimiser moves the atoms and the cell, with the stress corrected for the finite cutoff."}, "structure": {"origin_choice": 2, "cell": {"a": 10.244}, "sites": [["Rb", "8a", 0.125, 0.125, 0.125], ["Os", "16d", 0.5, 0.5, 0.5], ["O", "48f", 0.435, 0.125, 0.125]], "relaxed_in": "BEEF-vdW", "starting_structure": "a measured one from the Crystallography Open Database", "before_relaxation": {"space_group": "Fd-3m", "origin_choice": 2, "cell": {"a": 10.114}, "sites": [["Rb", "8a", 0.125, 0.125, 0.125], ["Os", "16d", 0.5, 0.5, 0.5], ["O", "48f", 0.4332, 0.125, 0.125]]}}, "values": {"volume_Å3_per_atom": 14.93, "density_g_per_cm3": 6.94, "formation_energy_eV_per_atom": -1.199, "band_gap_eV": 0.0, "magnetic_order": "none"}, "measured": ["Measured at 300 K: a = 10.114 Å (Galati et al., Journal of Materials Chemistry, 2006; COD 7202515). The relaxed volume is 3.9% larger. In the measured cell, the relaxed fractional coordinates put every atom within 0.02 Å of its measured place."], "notes_on_the_results": {"notes": ["Relaxed RbOs₂O₆: space group Fd-3m, 18 atoms in the primitive cell, 14.93 Å³ per atom, 6.94 g/cm³", "Neighbours: Rb has 18 O (6 at 3.18 and 12 at 3.67 Å). Os has 6 O at 1.93 Å [OsO₆ octahedron]. O has 2 Os at 1.93 Å (140° apart) and 3 Rb (1 at 3.18 and 2 at 3.67 Å). The shortest Os–Os distance is 3.62 Å.", "Formation energy: −1.199 eV per atom, from bcc Rb (space group Im-3m), hcp Os (space group P6_3/mmc) and O₂ molecules.", "Magnetism: no moments. No lower state came from starting with parallel or opposed spins.", "Band gap (BEEF-vdW): none, so it is a metal. The density of states at the Fermi level, averaged over about 0.1 eV, is 0.34 per eV per atom."]}, "run_times": {"this_calculation": ["VASP, BEEF-vdW single point, 7 runs: from 56 s (18 atoms, 4×4×4 k-mesh, light settings) to 9.7 min (36 atoms, 32 k-points, spin-polarised, light settings) on 32 vCPUs, summing to 26 min.", "The learned potential PET-OMat, finite-difference Hessian to precondition DFT's relaxation (18 atoms): 9 s on 4 vCPUs (AMD EPYC).", "VASP, BEEF-vdW relaxation (18 atoms, 4×4×4 k-mesh, 3 steps): 2.4 min on 32 vCPUs (AMD EPYC).", "VASP, BEEF-vdW single point with band energies (18 atoms, 6×6×6 k-mesh, bands at 32 k-points): 2.8 min on 32 vCPUs (AMD EPYC).", "Together these used 17 vCPU-hours."]}}